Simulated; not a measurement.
{"formula": "CaAg10Al2", "space_group": "Fmmm", "property": "optical response and colour of a metal", "method": {"name": "r²SCAN", "program": "dft", "known_error": "In our tests on 21 metals, its reflectance near 633 nm missed the measured one by 4 percentage points in the median, but by 19 to 28 in copper, TiN and AuAl₂, and in an earlier test by 38 in VN."}, "notes": ["The spectrum is that of independent particles, without local fields or spin–orbit coupling. The free electrons' damping isn't calculated, but taken as 0.1 eV. The transitions between bands are smeared by 0.1 eV, and their lifetimes, which would smooth peaks and dips, are left out.", "A reflectance is a flat surface's at normal incidence, and the colour is that of its mirror reflection in daylight. They and ε are means over polarisations. The film is free-standing and has that mean ε, and the sunlight is AM1.5G. The sphere is far smaller than the wavelength, and a value for a range is a mean over photon energy.", "r²SCAN puts the filled d bands of Ag too high, so any transitions from them begin too low, in a true metal by some tenths of an eV.", "The lowest plasmon is taken as the first energy at which ε₁ rises through zero with an ε₂ under 2, or under 5 if that zero is sharp. The strongest peak of energy loss can lie far higher."], "structure": {"cell": {"a": 5.391, "b": 13.176, "c": 13.461}, "sites": [["Ca", "4a", 0, 0, 0], ["Ag", "8e", 0.25, 0.25, 0], ["Ag", "16m", 0, 0.107, 0.3875], ["Ag", "16m", 0, 0.1711, 0.1772], ["Al", "8d", 0.25, 0, 0.25]], "relaxed_in": "r²SCAN", "starting_structure": "a calculated one from the Alexandria database"}, "values": {"unscreened_plasma_energy_of_free_electrons_eV": 5.39, "least_unscreened_plasma_energy_over_polarisations_eV": 5.16, "polarisation_of_plasmon_and_onset": "none, as they are those of the mean ε", "lowest_plasmon_eV": 7.49, "interband_onset_eV": null, "reflectance_percent": {"450 nm": 72, "550 nm": 78, "633 nm": 80, "650 nm": 80}, "permittivity_at_633_nm": {"ε1": -19, "ε2": 12}, "interband_ε2": {"0.5 eV": 120, "0.75 eV": 74, "1 eV": 48, "1.25 eV": 31, "1.5 eV": 23, "2 eV": 11, "3 eV": 4.0, "5 eV": 4.1}, "plasmonic_quality_−ε1/ε2_at_633_nm": 1.6, "colour_CIELAB": {"L*": 91, "a*": -1, "b*": 4, "C*": 4}, "sunlight_absorbed_by_an_opaque_piece_percent": 21, "daylight_through_a_10_nm_film_percent": 33, "width_of_hyperbolic_range_eV": 0.0, "absorption_of_a_small_sphere_in_water_um2_per_um3": {"400 to 700 nm": 21, "700 to 1350 nm": 2.5}, "mean_interband_ε2_from_800_to_2500_nm": 54}, "ground_state": {"method": "r²SCAN", "program": "dft", "energy_above_hull_meV_per_atom": 21, "magnetic_order": "none"}, "notes_on_the_results": {"notes": ["The free electrons' plasma energy is 5.39 eV (5.5 along a, 5.5 along b and 5.2 along c). With the transitions between bands, the lowest plasmon lies at 7.49 eV, where the mean ε₁ rises through zero and ε₂, with the free electrons' part, is 1.7. By axis, the lowest plasmons are: 7.27 eV along a, 7.86 eV (a zero at 4.10 eV is too damped) along b and 7.47 eV along c.", "Up to 8 eV, the mean ε₂ of the transitions between bands has a local peak of 4.8 at 4.3 eV. It is already over 1 at 0.3 eV, the lowest energy that is looked at, so no onset is given. A clear window, in which it stays under 1 just above the plasmon, is looked for only where the plasmon lies under 5 eV.", "At 633 nm, depending on the polarisation, it reflects 83% along a, 82% along b and 75% along c, a contrast of 7 points by the unrounded values.", "Between 0.5 and 5 eV, a small sphere of it in water absorbs with its most prominent peak at 3.46 eV, where its cross-section for each volume is 123 μm² per μm³ and ε is −3.5 + 2.4i for the polarisation that absorbs most. The sphere's plasmon needs ε₁ near −3.5 and a small ε₂.", "From 7.27 eV to 7.86 eV, ε₁ is negative for one polarisation and positive for another, and that is the widest of several such stretches. But to count as hyperbolic it has to be larger in size than ε₂ in both, and no such range is 0.05 eV wide. Within that stretch it comes nearest at 7.47 eV, where ε is 0.20 + 1.6i along a, −0.24 + 2.0i along b and −0.01 + 1.6i along c."]}, "run_times": {"this_property": ["r²SCAN single point with independent-particle optics (13 atoms, 256 k-points, 128-point k-mesh for the optics, 181 bands, k·p interpolation between the k-points): 2.2 min on 4 vCPUs (AMD EPYC)."]}}